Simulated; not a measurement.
{"material": "amorphous Si₇₄Y₁₅Ca₁₁ oxynitride with 48% N", "nominal_atomic_percent": {"Ca": 4.46, "N": 28.52, "O": 30.89, "Si": 30.04, "Y": 6.09}, "how_its_cells_were_made": "The learned potential PET-MAD-S 1.6 cooled 6 melts of about 99 atoms (starting temperature 3500 to 4000 K) at 77 to 88 K/ps, with its pressure corrected to DFT's, to 45% of their starting temperature, and then to 300 K in a few ps. VASP, in r²SCAN+rVV10 without spin, then relaxed each glass's atoms and volume at 0 K. Springs kept the hot anions from pairing. So fast a quench leaves more disorder than a real glass has, and the composition may really crystallise or unmix.", "cell": "Number 3 of 6. One cell's values scatter about the glass's.", "atoms_in_the_cell": {"Ca": 4, "N": 28, "O": 31, "Si": 30, "Y": 6}, "structure": {"method": "A learned potential's quench, last relaxed in r²SCAN+rVV10 by our DFT code.", "cubic_cell_side_angstrom": 10.636, "positions_angstrom": {"Ca": [[4.77, 2.18, 4.19], [7.73, 5.5, 0.7], [4.53, 5.76, 4.5], [9.55, 0.52, 9.83]], "N": [[2.25, 3.02, 0.99], [7.74, 8.84, 2.0], [8.7, 0.55, 3.23], [7.91, 6.71, 7.62], [4.54, 4.57, 8.84], [2.47, 9.23, 3.87], [6.14, 1.36, 2.33], [5.79, 9.42, 7.28], [4.96, 1.69, 7.94], [8.86, 2.94, 5.67], [6.66, 4.02, 7.41], [8.12, 1.81, 8.25], [7.66, 8.03, 4.58], [0.33, 1.5, 4.7], [1.1, 3.3, 6.64], [0.84, 9.13, 9.72], [10.37, 4.43, 4.41], [9.05, 7.61, 10.3], [5.26, 9.45, 3.54], [2.61, 6.07, 10.36], [3.93, 3.61, 6.25], [1.86, 5.28, 2.47], [3.9, 7.49, 8.52], [10.2, 9.45, 3.99], [2.67, 0.67, 9.69], [2.74, 9.15, 1.07], [4.01, 0.28, 5.73], [7.38, 5.22, 5.11]], "O": [[6.51, 7.47, 0.01], [8.23, 1.61, 0.78], [3.72, 0.58, 2.57], [7.65, 9.91, 9.97], [6.72, 3.44, 10.04], [6.12, 6.85, 3.08], [9.68, 8.56, 7.84], [10.04, 9.59, 1.2], [5.57, 6.51, 6.58], [0.08, 2.39, 10.12], [10.57, 2.68, 2.22], [10.59, 6.32, 8.52], [8.84, 4.41, 9.12], [5.32, 9.92, 0.77], [0.64, 7.09, 4.19], [0.58, 7.21, 1.2], [4.3, 4.07, 2.99], [2.39, 3.06, 8.92], [1.25, 0.5, 2.3], [0.26, 4.74, 0.42], [6.63, 1.15, 5.94], [2.23, 5.29, 5.05], [7.95, 3.18, 3.11], [2.31, 5.5, 7.62], [4.51, 2.6, 0.01], [8.52, 5.62, 2.98], [2.25, 2.75, 3.58], [1.19, 8.95, 6.1], [4.0, 8.12, 5.72], [5.34, 5.28, 0.7], [9.0, 0.3, 6.1]], "Si": [[5.23, 10.63, 2.23], [0.97, 8.65, 4.54], [6.63, 8.47, 3.3], [7.55, 6.46, 3.98], [0.54, 3.15, 0.8], [10.52, 8.32, 0.25], [5.37, 0.41, 6.81], [5.02, 3.42, 7.56], [2.15, 9.92, 10.38], [4.88, 7.96, 7.16], [7.69, 3.41, 8.66], [9.19, 7.17, 8.59], [10.55, 3.05, 5.44], [7.66, 8.57, 0.23], [2.51, 10.1, 2.42], [2.94, 2.27, 10.24], [8.08, 1.69, 6.55], [0.99, 5.53, 3.96], [3.4, 5.84, 8.87], [3.93, 9.49, 4.78], [7.78, 1.72, 2.35], [0.97, 1.82, 3.17], [8.59, 4.18, 4.27], [2.83, 3.82, 2.43], [1.43, 5.87, 0.9], [9.15, 9.66, 2.59], [9.71, 0.35, 4.59], [6.98, 5.61, 6.79], [2.42, 4.36, 6.38], [5.2, 4.09, 10.32]], "Y": [[4.44, 7.62, 0.33], [0.34, 4.17, 8.71], [1.33, 7.87, 7.86], [7.94, 8.87, 6.61], [6.33, 1.03, 10.29], [2.66, 1.5, 7.31]]}}, "density": {"method": "The volume that VASP's r²SCAN+rVV10 gave after the learned potential's quench.", "known_error": "It was 4% from the measured density (root mean square) in 45 oxide glasses and dense films.", "g_per_cm3": 3.35}, "thermal_conductivity": {"method": "Calculated by the harmonic theory of Allen and Feldman, in r²SCAN+rVV10 without spin, by our plane-wave PAW DFT code. That relaxed the cell's atoms again at its volume, to 0.003 eV/Å, and found its force constants by perturbation theory, at 500 eV and Γ. They were interpolated to 4×4×4 wavevectors, with the long-ranged forces of the Born charges. A mode's diffusivity sums its couplings to the others by the heat flux, and we gave that sum's delta function a Gaussian's standard deviation of 1.5 meV, which is four spacings of the lower half of the modes. The modes have Bose–Einstein statistics, and the structure is frozen at every temperature. Anharmonicity, the long free paths of sound waves, any electrons' heat and a film's interfaces are left out.", "known_error": "It usually reads low, and it failed its check on films. For about 55 bulk oxide glasses at room temperature, it gave a median 0.8 of the measured value, and 0.65 to 1.1 for eight in ten. About a quarter of those were measured as diffusivities, which we multiplied by our own heat capacities. For 19 oxide and nitride films the median was 0.8 too, but that range was 0.5 to 1.6, and it predicted the changes between one laboratory's films no better than assuming none. In–Zn and In–Ga–Zn oxides read 0.45 to 0.75, and no oxide of Hf or Zr could be checked. Other temperatures are nearly unchecked, and the cold values can be much lower still, as Si₃N₄'s was at 100 K.", "at_300_k_w_per_m_k": 0.976, "along_x_y_and_z_at_300_k_w_per_m_k": [0.986, 1.07, 0.872], "by_temperature_w_per_m_k": {"100 K": 0.413, "150 K": 0.623, "200 K": 0.778, "250 K": 0.892, "300 K": 0.976, "400 K": 1.09, "500 K": 1.16, "600 K": 1.2}}, "dielectric_response": {"method": "Perturbation theory in r²SCAN+rVV10 by our DFT code, on a shifted 2×2×2 mesh, with the ions' part from the harmonic modes at Γ. One soft mode can dominate that part in a cell.", "known_error": "These weren't themselves checked against measurements. In 356 oxide cells both constants were a median 2% above those of a method in VASP, whose static constant erred by about 25% against measured oxides. That one was 1.6 to 1.8 times too high for five of nine films with much La or Zr, and only 0.4 to 0.6 of the four highest measured constants, those of Nb₂O₅, SrTa₂O₆, LaLuO₃ and a bismuth borate.", "electronic_dielectric_constant": 3.51, "static_dielectric_constant": 9.71, "mean_born_charges_e": {"Ca": 2.52, "N": -2.34, "O": -2.01, "Si": 3.19, "Y": 3.64}}, "run_times": ["r²SCAN+rVV10 relaxation, perturbation theory with a field and Allen–Feldman sums in our DFT code (99 atoms): 357 s on 16 vCPUs (AMD EPYC)."]}